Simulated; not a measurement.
{"film": "amorphous In–Ga–Zn oxide (In:Ga:Zn = 10:1:1)", "defect": "two H in an oxygen vacancy", "series": "Pairs of H in oxygen vacancies in amorphous In–Ga–Zn oxide (In:Ga:Zn = 10:1:1), from site to site", "method": "Plane-wave PAW DFT in our DFT code, at the one k-point (¼, ¼, ¼) and at the film's own fixed lattice. r²SCAN found the structures, with the middle of a smooth cutoff at 330 eV in the searches and then at 540 eV. HSE06, DD-PBE0 and HISS are single points at those structures, at 510 eV. DD-PBE0 has 1/ε∞ = 0.25 of exact exchange, by the film's calculated ε∞, and HISS is a double range-separated hybrid. An even number of electrons was relaxed without spin, and then tested for a lower magnetic state in r²SCAN, but in the hybrids only at saddles with a narrow gap. \"HSE06, relaxed\" is no single point, but has each structure converged again in HSE06. At each charge DFT relaxed starting structures about the site, and for a full shell that stayed there a learned potential proposed more. The lowest form at the site was taken, which needn't be the lowest in the cell. Where hops were searched, it then settled, step by step, into any lower minimum that it reaches with its electrons kept, either over less than 0.2 eV or, if that minimum is no hop away, by a way no higher than its lowest hop. Values are for the settled form unless they say otherwise. At charge 0 only forms with both H on metals were searched, and others may lie lower. At +2, which was searched less widely, the pair is H₂, or one H on metal with a hydroxyl near it. A formation energy has the Fermi level at the conduction edge, counts O from ½O₂ and H from ½H₂ at rest, and has Kumagai and Oba's correction for a charge's images. A level (q/q′) is the Fermi level at which those charges tie. Levels are counted from the same method's conduction edge in the perfect cell, with its atoms at rest, so a negative one is in the gap and a positive one in the band. That edge is at Γ, from a 2×2×2 mesh. Electrons that spread over more than a quarter of the atoms are the band's, and give no value. Atoms' shares and charges, lengths and harmonic wavenumbers are r²SCAN's. A free energy adds the ideal gas and three modes for each atom that comes or goes, and no other change in the film's vibrations or edges. To see whether the glass itself had relaxed, each full shell's form was undone, with any missing O put back in the best of up to 25 holes. A form one hop away wasn't, and may include such a gain. It's the end of one of the lowest few hops, and others may end lower. In, Ga and Zn count as bonded to O within 2.65, 2.35 and 2.5 Å, and to H within 2.45, 2.2 and 2.25. A bond to O is broken or made if it passes that by 0.15 Å on both sides. Coordinates are in Å from the O, the vacant site, the H or the middle of two H.", "film's_making": "The film is modelled by 7 cubic, periodic and stoichiometric cells of 177 atoms, with no surface and no hydrogen of their own. A learned potential cooled each from a melt, at 30 K/ps from 1,900 to 700 K, at no pressure. Most compositions were cooled more slowly, but those like this one then tend to crystallise. 1 more of this film's cells was dropped for beginning to crystallise. r²SCAN relaxed the cells to zero pressure, though a cube keeps a shear stress of about 1 GPa, and aged them: it put a vacancy (neutral, and +2) or a proton at each O, or a hydride beside each metal atom, relaxed, undid that and relaxed again, and kept any form that was over 0.04 eV lower with no O–O or metal–metal bond. A wider search can still find lower ones. A sputtered or ALD film isn't made so, and its structure may differ.", "known_errors": "At 34 sites r²SCAN's search was repeated with twice the effort and another seed. Of their 60 forms, 49 kept their energy within 0.05 eV. Seven came out lower, by up to 0.4 eV (about 30% of r²SCAN's gap), and four higher, by up to 0.75. Forms in five compositions were relaxed again in cells eight times as large, in r²SCAN at the lower cutoff and with no new search. Some bare vacancies then gave their electrons to the band, and fell by 0.4 to 1.5 eV (30% of r²SCAN's gap or more), so the small cell can hold forms that a film wouldn't. They were all three neutral ones whose filled level lay within 0.3 eV of the conduction edge, three of 13 from there to 0.7, and seven of nine at +1 within 0.6, but none of 13 deeper forms. With electrons kept at the defect, 39 levels moved by 0.05 eV (root mean square; 4% of that gap), and 81 formation energies by 0.06, but 20 others, in which more than five atoms move over 0.5 Å, by 0.18 (15%). At the same structures, 16 r²SCAN levels differed in VASP by 0.04 eV, and 40 formation energies by 0.07 (root mean squares; 3 and 5% of the gap). From each method's conduction edge, 29 levels lay on average 0.57 eV higher in r²SCAN than in the RPA with G₀W₀'s edge, and 0.40 higher in HSE06 (19 and 14% of G₀W₀'s gap). DD-PBE0's and HISS's differed from the RPA's by 2 and 5% of it (root mean squares), though their gaps are 17% wider.", "lab_check": "We found no measured thermodynamic level or formation energy of this defect in an amorphous film, so those and their trends with composition are unchecked. HSE06's gap of amorphous InGaZnO₄ is 21% under measured ones, and DD-PBE0's and HISS's are 8 to 9% over.", "cell": {"atoms": "In60 Ga6 Zn6 O105", "side_Å": 13.31, "film's_density_g/cm³": 6.57}, "site": "cell 6, site 122 (Ga2Zn), an O that was chosen at random, apart from its cell's others", "that_O_in_the_perfect_film": {"its_metals_(and_how_many_O_each_has)": "Ga at 1.86 Å (4 O), Ga at 1.87 Å (4 O), Zn at 1.97 Å (4 O)", "Bader_charge_e": -1.31, "electron's_potential_energy_over_the_mean_at_O_eV": -0.31}, "cell's_gap_eV": {"r²SCAN": 1.04, "HSE06": 2.03, "DD-PBE0": 2.72, "HISS": 2.94, "HSE06, relaxed": 2.1}, "calculated_static_permittivity_in_the_correction": 14.6, "charges": [{"charge": "+2", "starting_structures": "31, of which 1 went to another place or bonding", "hydrogen_is": "one H on metal and a hydroxyl", "hydrogen": [{"nearest_O_Å": 2.696, "its_metals": "Ga at 1.64 Å (3 O), Zn at 1.87 Å (4 O)", "other_H_Å": 2.745, "Bader_charge_e": -0.46}, {"nearest_O_Å": 0.968, "next_O_Å": 2.57, "between_those_O_Å": 3.48, "nearest_O's_metals": "Zn at 2.02 Å (4 O), In at 2.31 Å (6 O), In at 2.33 Å (6 O)", "other_H_Å": 2.745, "Bader_charge_e": 0.57}], "from_the_chosen_site_Å": 1.42, "film's_change": {"furthest_move": "Ga by 0.91 Å", "move_over_0.5_Å": "1 Ga and 2 O", "bonds_broken": "2 In–O", "bonds_made": "1 Ga–O and 1 Zn–O"}, "atoms_within_3.5_Å_xyz": "H 0.81 -0.98 -0.51; H -0.81 0.98 0.51; O -1.43 0.24 0.42; Zn -0.47 -1.51 0.74; O 1.46 0.83 2.16; Ga 1.78 -1.91 -1.45; O -1.05 1.35 -2.48; In 0.29 2.56 -1.56; In -2.61 0.32 -1.57; O 1.21 -2.09 1.91; Ga 0.04 -0.18 -3.13; O -1.46 -1.27 -2.49; O 2.16 2.23 -0.62; O -1.67 -1.57 2.47; Ga 2.43 -0.69 2.23; O 1.53 0.95 -2.87; O -1.72 -2.96 0.12; O -0.09 3.45 0.46", "H's_wavenumbers_cm⁻¹": [3702, 1628, 844, 791, 690, 667], "formation_energy_eV": {"r²SCAN": 1.2, "HSE06": 1.22, "DD-PBE0": 1.83, "HISS": 2.06, "HSE06, relaxed": 1.29}, "of_which_the_images'_correction_in_r²SCAN_eV": 0.32, "to_add_for_a_free_energy_eV": {"for its H, against 0.05 bar of H₂": {"100 °C": 0.75}, "note": "Those two gases can't be in equilibrium together. In H₂, water sets a far lower potential for O, which wasn't calculated."}}, {"charge": "+1", "starting_structures": "2, of which 2 gave electrons to the conduction band", "no_form": "r²SCAN found none here, and the hybrids weren't tried."}, {"charge": "0", "starting_structures": "39", "hydrogen_is": "two H on metals", "hydrogen": [{"nearest_O_Å": 2.362, "its_metals": "Ga at 1.59 Å (3 O), Ga at 1.92 Å (4 O)", "other_H_Å": 3.095, "Bader_charge_e": -0.46}, {"nearest_O_Å": 2.531, "its_metals": "In at 1.83 Å (5 O), In at 2.08 Å (5 O)", "other_H_Å": 3.095, "Bader_charge_e": -0.44}], "from_the_chosen_site_Å": 2.09, "film's_change": {"furthest_move": "O by 1.19 Å", "move_over_0.5_Å": "13 O, 2 In and 1 Ga", "bonds_broken": "6 In–O and 1 Zn–O", "bonds_made": "6 In–O, 1 Ga–O and 1 Zn–O"}, "H's_wavenumbers_cm⁻¹": [1846, 1490, 801, 690, 674, 601], "formation_energy_eV": {"r²SCAN": 3.69, "HSE06": 3.53, "DD-PBE0": 3.53, "HISS": 3.63, "HSE06, relaxed": 3.51}, "formation_energy_at_the_chosen_site,_before_it_settles_eV": {"r²SCAN": 4.36, "HSE06": 4.12, "DD-PBE0": 4.12, "HISS": 4.21}, "to_add_for_a_free_energy_eV": {"note": "Those two gases can't be in equilibrium together. In H₂, water sets a far lower potential for O, which wasn't calculated."}}], "level_(+2/0)_from_the_conduction_edge_eV": {"r²SCAN": 1.25, "HSE06": 1.15, "DD-PBE0": 0.85, "HISS": 0.79, "HSE06, relaxed": 1.11}, "stable_charge_at_the_conduction_edge,_before_any_hop": {"r²SCAN": "+2", "HSE06": "+2", "DD-PBE0": "+2", "HISS": "+2", "HSE06, relaxed": "+2"}, "those_methods_agree_on_it": true, "formation_energy_of_this_site's_vacancy_with_no_H,_before_any_settling_elsewhere,_by_charge_eV": {"+2": {"r²SCAN": 1.83, "HSE06": 2.01, "DD-PBE0": 2.62, "HISS": 3.1, "HSE06, relaxed": 2.07}, "0": {"r²SCAN": 3.93, "HSE06": 3.91, "DD-PBE0": 3.94, "HISS": 4.58, "HSE06, relaxed": 3.88}}, "energy_of_filling_it_from_H₂,_for_each_H,_with_electrons_at_the_conduction_edge_eV": {"from charge 0 to 0": {"r²SCAN": 0.21, "HSE06": 0.1, "DD-PBE0": 0.09, "HISS": -0.18}, "from charge +2 to 0": {"r²SCAN": 1.26, "HSE06": 1.05, "DD-PBE0": 0.75, "HISS": 0.55}}, "notes": ["At charge 0, it settled outside the places or the bonding that were searched, and the values are for where it went.", "At charge 0, the film doesn't go back once the defect is undone, but in r²SCAN stays 0.10 eV over where it began."], "note_on_the_runs": "A run of rough relaxations has up to four, with the time of all and the steps of the longest.", "run_times": ["rough r²SCAN relaxations of a search, in our DFT code, 33 runs (177 to 178 atoms): 35 to 584 s each on 8 vCPUs (AMD EPYC, Intel Xeon).", "relaxations with a learned potential, and not DFT, 2 runs (178 atoms): 6 to 21 s each on one shared H100.", "rough r²SCAN relaxations of a search, in our DFT code, 16 runs (177 to 178 atoms): 131 to 4,335 s each on 4 vCPUs (AMD EPYC, Intel Xeon).", "r²SCAN relaxation and single point, in our DFT code, 4 runs (177 to 178 atoms): 201 to 683 s each on 8 vCPUs (AMD EPYC, Intel Xeon).", "single points in HSE06, DD-PBE0, HISS, with the search for lower states, in our DFT code, 3 runs (178 atoms): 44 to 45 s each on one H100.", "HSE06 relaxation and single point, in our DFT code, 3 runs (178 atoms): 24 to 35 s each on one H100.", "r²SCAN force constants by finite differences, in our DFT code, 3 runs (177 to 178 atoms): 211 to 2,296 s each on 8 vCPUs (AMD EPYC, Intel Xeon).", "the molecule O₂ in each method, in our DFT code (2 atoms): 82 s on one H200.", "the molecule H₂ in each method, in our DFT code (2 atoms): 65 s on one H200.", "r²SCAN relaxation and single point, in our DFT code (177 atoms): 12 s on one H200.", "single points in HSE06, DD-PBE0, HISS, with the search for lower states, in our DFT code (177 atoms): 38 s on one H200.", "HSE06 relaxation and single point, in our DFT code (177 atoms): 21 s on one H200.", "single points in r²SCAN, HSE06, DD-PBE0, HISS, with the search for lower states, in our DFT code (177 atoms): 131 s on one H200.", "single points in HSE06, with the search for lower states, in our DFT code (177 atoms): 39 s on one H200."]}